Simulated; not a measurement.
{"formula": "Ba2MgAg3Sb4", "space_group": "P-4m2", "property": "orbital make-up of the electronic states", "method": {"name": "r²SCAN+rVV10, with Löwdin's projections of the states", "program": "our DFT code", "known_error": "In our tests on 61 crystals, our DFT code and VASP agreed within 0.05 eV on a centre and 1 point on a share nine times in ten, but another choice of orbitals often changes a share by 10 to 60% of itself, and typically moves a centre by 0.1 eV, or by 0.3 for an early metal's d and 0.7 for a metal's p."}, "notes": ["Our DFT code projects the states on free atoms' orbitals, made orthogonal by Löwdin's method, and our own script averages over energy, so counts and shares are approximate.", "A shell's centre is the mean energy of the middle 80% of its filled states, over all its element's atoms, and its marks are the means around their 10% and 90% points. Its count includes its share of the bonds, so a formally empty shell has one too.", "Energies are from the Fermi level, and states are counted down to −12 eV, or −17 for Ba 5p, Sb 5s and Sb 5p. A shell may have gaps between its marks, so its centre is a mean and needn't be a level. Weight in a distant band can pull a mark far out, and the centre too.", "Densities of states are of both spins, and are converged to about 5%, except beside narrow peaks and in dips. Those at the Fermi level are averaged over about 0.1 eV, so beside a steep edge they take in its tail.", "The rest of the states lies in shells that aren't named, such as most elements' outer s, or in no orbital, as between the atoms. Most metals' empty p shells aren't projected on, so their neighbours' counts and shares take in part of that weight.", "The empty d shell of Ba is projected on for the shares, and not for the counts.", "The d shell of Ba is wide enough to take in part of the neighbours' states, so its weight at the Fermi level can be too high.", "These states are calculated without spin–orbit coupling, which would split Ba 5p and Sb 5p."], "values": {"filled_shells": {"Ba 5p": {"electrons_per_atom": 6.0, "centre_eV": -14.17, "lower_mark_eV": -14.3, "upper_mark_eV": -13.9}, "Ag 4d": {"electrons_per_atom": 9.8, "centre_eV": -5.19, "lower_mark_eV": -5.8, "upper_mark_eV": -4.0}, "Sb 5s": {"electrons_per_atom": 1.8, "centre_eV": -9.52, "lower_mark_eV": -10.8, "upper_mark_eV": -4.7}, "Sb 5p": {"electrons_per_atom": 4.3, "centre_eV": -2.84, "lower_mark_eV": -5.7, "upper_mark_eV": -0.9}}, "states_at_the_fermi_level_per_eV_per_atom": 0.1, "mean_states_per_eV_per_atom_in_ranges_from_the_fermi_level": {"−1.5 to 0 eV": 0.33, "−0.3 to 0 eV": 0.14, "0 to 0.3 eV": 0.1, "0 to 1.5 eV": 0.27}, "shares_at_the_fermi_level_percent": {"Sb 5p": 67, "Ba 5d": 11, "Sb 5s": 8, "Ag 4d": 7, "the rest": 7}, "states_at_the_fermi_level_per_eV_per_atom_of_its_element": {"Ba 5d": 0.054, "Ag 4d": 0.025, "Sb 5s": 0.021, "Sb 5p": 0.17}}, "structure": {"cell": {"a": 4.832, "c": 11.725}, "sites": [["Ba", "2g", 0, 0.5, 0.2577], ["Mg", "1a", 0, 0, 0], ["Ag", "1b", 0.5, 0.5, 0], ["Ag", "2g", 0, 0.5, 0.6303], ["Sb", "1c", 0.5, 0.5, 0.5], ["Sb", "1d", 0, 0, 0.5], ["Sb", "2g", 0, 0.5, 0.8639]], "relaxed_in": "r²SCAN+rVV10", "starting_structure": "a calculated one from the Alexandria database"}, "ground_state": {"method": "r²SCAN+rVV10", "program": "our DFT code", "energy_above_hull_meV_per_atom": 7, "magnetic_order": "none"}, "notes_on_the_results": {"notes": ["Within 1.5 eV of the Fermi level the density of states, per eV and atom and averaged over about 0.1 eV, is highest (0.69) at +1.35 eV. Within 1.5 eV of the Fermi level it is lowest (0.10) at +0.15 eV."]}, "run_times": {"this_property": ["Our DFT code, r²SCAN+rVV10 single point with density of states, 2 runs (10 atoms, 192 k-points, 1,176-point k-mesh for the density of states): 31 to 48 s each on 16 vCPUs (AMD EPYC).", "Of these, the runs added for the analysis of the shells (methods run: r²SCAN+rVV10) used 13 vCPU-minutes.", "Of these, the runs added for the analysis of the Fermi level (methods run: r²SCAN+rVV10) used 8.3 vCPU-minutes.", "A calculation may also rest on runs that weren't added for it."]}}